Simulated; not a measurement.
{"formula": "Hf5Ru6Al", "space_group": "Immm", "property": "optical response and colour of a metal", "method": {"name": "r²SCAN", "program": "dft", "known_error": "In our tests on 21 metals, its reflectance near 633 nm missed the measured one by 4 percentage points in the median, but by 19 to 28 in copper, TiN and AuAl₂, and in an earlier test by 38 in VN."}, "notes": ["The spectrum is that of independent particles, without local fields or spin–orbit coupling. The free electrons' damping isn't calculated, but taken as 0.1 eV. The transitions between bands are smeared by 0.1 eV, and their lifetimes, which would smooth peaks and dips, are left out.", "A reflectance is a flat surface's at normal incidence, and the colour is that of its mirror reflection in daylight. They and ε are means over polarisations. The film is free-standing and has that mean ε, and the sunlight is AM1.5G. The sphere is far smaller than the wavelength, and a value for a range is a mean over photon energy. The dip is the lowest clear local minimum from 390 to 750 nm, and its place is only rough.", "The lowest plasmon is taken as the first energy at which ε₁ rises through zero with an ε₂ under 2, or under 5 if that zero is sharp. The strongest peak of energy loss can lie far higher. Over 8 eV ε₁ often grazes zero, so the plasmon can be many eV wide, and another zero could have counted. Its energy hasn't been tested against measurement."], "values": {"unscreened_plasma_energy_of_free_electrons_eV": 3.83, "least_unscreened_plasma_energy_over_polarisations_eV": 3.61, "polarisation_of_plasmon_and_onset": "along b", "lowest_plasmon_eV": 15.56, "interband_onset_eV": null, "reflectance_percent": {"450 nm": 45, "550 nm": 49, "633 nm": 51, "650 nm": 51}, "permittivity_at_633_nm": {"ε1": 10, "ε2": 23}, "dip_in_reflectance": {"wavelength_nm": 460, "reflectance_percent": 45}, "interband_ε2": {"0.5 eV": 23, "0.75 eV": 14, "1 eV": 13, "1.25 eV": 20, "1.5 eV": 25, "2 eV": 23, "3 eV": 18, "5 eV": 15}, "colour_CIELAB": {"L*": 75, "a*": 2, "b*": 4, "C*": 4}, "sunlight_absorbed_by_an_opaque_piece_percent": 50, "daylight_through_a_10_nm_film_percent": 22, "width_of_hyperbolic_range_eV": 0.0, "absorption_of_a_small_sphere_in_water_um2_per_um3": {"400 to 700 nm": 9.5, "700 to 1350 nm": 3.6}, "mean_interband_ε2_from_800_to_2500_nm": 18}, "structure": {"cell": {"a": 4.513, "b": 6.397, "c": 13.54}, "sites": [["Hf", "2a", 0, 0, 0], ["Hf", "4i", 0, 0, 0.3402], ["Hf", "4j", 0.5, 0, 0.1681], ["Ru", "4h", 0, 0.2505, 0.5], ["Ru", "8l", 0, 0.2506, 0.1663], ["Al", "2d", 0.5, 0, 0.5]], "relaxed_in": "r²SCAN", "starting_structure": "a calculated one from the Alexandria database"}, "ground_state": {"method": "r²SCAN", "program": "dft", "energy_above_hull_meV_per_atom": 0, "magnetic_order": "none"}, "notes_on_the_results": {"notes": ["The free electrons' plasma energy is 3.83 eV (3.7 along a, 4.2 along b and 3.6 along c). The plasmon is given for light polarised along b, where the crystal conducts best. That polarisation's ε₁ first rises through zero at 0.78 eV, but with an ε₂ of 12 that is too damped to count as a plasmon. The lowest zero that is sharp, or has little loss, is the plasmon at 15.56 eV.", "Up to 8 eV, the mean ε₂ of the transitions between bands has local peaks of 26 at 1.6 eV and 20 at 3.9 eV. For light polarised along b, the ε₂ of the transitions between bands is already over 1 at 0.3 eV, the lowest energy that is looked at, so no onset is given. A clear window, in which it stays under 1 just above the plasmon, is looked for only where the plasmon lies under 5 eV.", "Between 0.5 and 5 eV, a small sphere of it in water absorbs with its most prominent peak at 0.77 eV, where its cross-section for each volume is 4.8 μm² per μm³ and ε is −1.1 + 12i for the polarisation that absorbs most. By 5 eV that cross-section has risen further, to 36. The sphere's plasmon needs ε₁ near −3.5 and a small ε₂.", "From 4.34 eV to 4.79 eV, ε₁ is negative for one polarisation and positive for another, and that is the widest of several such stretches. But to count as hyperbolic it has to be larger in size than ε₂ in both, and no such range is 0.05 eV wide. Within that stretch it comes nearest at 4.51 eV, where ε is −0.87 + 19i along a, 0.84 + 17i along b and −0.86 + 18i along c."]}, "run_times": {"this_property": ["r²SCAN single point with independent-particle optics (12 atoms, 320 k-points, 160-point k-mesh for the optics, 229 bands, k·p interpolation between the k-points): 4.3 min on 4 vCPUs (AMD EPYC)."]}}